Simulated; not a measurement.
{"formula": "Rh4Cu", "space_group": "I4/m", "property": "relaxed structure and formation energy", "method": {"name": "r²SCAN", "program": "dft", "known_error": "On alloys and other crystals with few anions or none in our tests, it missed measured formation enthalpies by 0.05 eV per atom and volumes by 1.5% on average. Its competing phases and elements may have used any of our builds. Put on one zero, their energies agreed within 0.13 meV per atom in nine of ten, but about one magnetic run in fifty ended in another state."}, "notes": ["A learned potential took the relaxation's first steps, and DFT finished it. No distortion of lower symmetry was looked for, except any that an order of spins or orbitals brings, so the crystal may be unstable against one.", "The hull is built from a list of measured and predicted phases of these elements, in the same method. Most of those were relaxed by a learned potential and then loosely by DFT, which in a few left the potential's cell as it was.", "In our tests the cohesive energies of 22 transition metals missed by 0.4 eV per atom on average, and a compound carries its elements' errors in proportion.", "The states at the Fermi level are averaged over about 0.1 eV.", "The formation energy is relative to fcc Rh and fcc Cu."], "caution": "Some of these results are doubtful; see the notes after them.", "structure": {"cell": {"a": 5.959, "c": 3.76}, "sites": [["Rh", "8h", 0.1997, 0.3981, 0], ["Cu", "2a", 0, 0, 0]], "relaxed_in": "r²SCAN", "before_relaxation": {"source": "a calculated one from the Alexandria database", "space_group": "I4/m", "cell": {"a": 6.036, "c": 3.806}, "sites": [["Rh", "8h", 0.1995, 0.3979, 0], ["Cu", "2a", 0, 0, 0]]}}, "values": {"formation_energy_eV_per_atom": 0.034, "energy_above_hull_meV_per_atom": 34, "cohesive_energy_eV_per_atom": 5.1, "band_gap_eV": 0.0, "states_at_fermi_level_per_eV_per_atom": 1.11, "unenhanced_sommerfeld_coefficient_mJ_per_K2_per_mol_of_atoms": 2.61, "density_g_per_cm3": 11.82, "volume_Å3_per_atom": 13.35, "magnetic_order": "none", "dimensions_of_bonding": 3, "is_polar": false, "nearest_neighbours_Å": {"Rh–Cu": 2.65, "Rh–Rh": 2.65}, "neighbours": {"Rh": "9 Rh (2 at 2.65 and 7 at 2.67 Å) and 3 Cu (1 at 2.65 and 2 at 2.67 Å) [cuboctahedron]", "Cu": "12 Rh (4 at 2.65 and 8 at 2.67 Å) [cuboctahedron]"}, "shortest_distances_of_other_pairs_Å": {"Cu–Cu": 3.76}, "lowest_mixture_of_other_formulas": [{"formula": "Rh", "share_of_atoms": 0.8}, {"formula": "Cu", "share_of_atoms": 0.2}], "energy_above_that_mixture_meV_per_atom": 34}, "measured": ["Measured on Rh0.8Cu0.2 (alloy, Fm-3m): Sommerfeld coefficient 2.7 mJ/(K²·mol of atoms) (low-temperature heat capacity)."], "notes_on_the_results": {"notes": ["Another structure of this formula, one from Alexandria in space group R-3m, lies 8 meV per atom below the crystal. That structure has a formation energy of 0.025 eV per atom and 13.4 Å³ per atom, and is listed with 5 atoms in its primitive cell. On its own mesh of k-points, that structure's gap is zero in r²SCAN.", "No lower state came from starting with parallel or opposed spins."]}, "run_times": {"relaxation_and_ground_state": ["The learned potential PET-MAD, first guess at the structure, which DFT may not use (5 atoms): 11 s on 4 vCPUs (AMD EPYC).", "r²SCAN single point, 10 runs: from 8 s (5 atoms, 160 k-points, spin-polarised) to 26 s (5 atoms, 500 k-points, spin-polarised, light settings) on 4 vCPUs (Intel Xeon), summing to 2.7 min.", "r²SCAN single point (10 atoms, 250 k-points, spin-polarised, light settings): 14 s on 16 vCPUs (Intel Xeon).", "r²SCAN relaxation (5 atoms, 640 k-points, 6 steps): 21 s on 4 vCPUs (Intel Xeon).", "r²SCAN single point with band energies (5 atoms, 768 k-points, bands at 414 k-points): 23 s on 4 vCPUs (Intel Xeon).", "Together these used 18 vCPU-minutes."]}}